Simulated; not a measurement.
{"formula": "La3Ir2Ge3", "space_group": "Cmcm", "property": "plasma frequency and Fermi velocity", "method": {"name": "r²SCAN", "program": "The DFT code and BoltzTraP2 26.3.1", "known_error": "In our tests on 28 metals, its plasma frequencies missed the measured ones by 13% in the median and were mostly too high, most of all in the magnets Fe and FeSn, at 1.7 and 2.6 times the measured."}, "notes": ["BoltzTraP2 interpolated the bands from 283 irreducible k-points. The sums over the Fermi surface are at 300 K, without spin–orbit coupling. The plasma frequency is Drude's, unscreened. All electrons are taken to have one mean free path λ, which isn't calculated. Correlations that make electrons heavier are left out."], "values": {"plasma_frequency_eV": 2.46, "rms_fermi_velocity_1e5_m_per_s": 2.96, "resistivity_times_mean_free_path_1e-16_ohm_m2": 26.7, "lowest_plasma_frequency_eV": 1.74, "highest_plasma_frequency_eV": 3.29, "resistivity_times_mean_free_path_along_best_axis_1e-16_ohm_m2": 16.3, "resistivity_times_mean_free_path_along_worst_axis_1e-16_ohm_m2": 53.9}, "structure": {"cell": {"a": 4.328, "b": 11.377, "c": 14.993}, "sites": [["La", "4c", 0, 0.1486, 0.25], ["La", "8f", 0, 0.4252, 0.1059], ["Ir", "8f", 0, 0.2867, 0.606], ["Ge", "4c", 0, 0.8456, 0.25], ["Ge", "8f", 0, 0.1516, 0.0364]], "relaxed_in": "r²SCAN", "starting_structure": "a calculated one from the Alexandria database"}, "ground_state": {"method": "r²SCAN", "program": "dft", "energy_above_hull_meV_per_atom": 37, "magnetic_order": "none"}, "notes_on_the_results": {"notes": ["The plasma frequency is 3.29 eV along a, 2.06 along c and 1.74 along b, with a root mean square of 2.46. On their own k-mesh, these sums have 0.61 states per eV and atom at the Fermi level.", "The resistivity times λ is 16.3 × 10⁻¹⁶ Ω m² along a, 30.9 along c and 53.9 along b, with a harmonic mean of 26.7."]}, "run_times": {"this_property": ["r²SCAN single point with band energies, 5 runs (16 atoms, 180 k-points): from 15 s (bands at 50 k-points) to 83 s (bands at 320 k-points) on 16 vCPUs, summing to 4.4 min.", "BoltzTraP2, band interpolation and Boltzmann transport, 3 runs (16 atoms): from 4 s (9 bands, 50 irreducible k-points) to 5 s (11 bands, 283 irreducible k-points) on 4 vCPUs (AMD EPYC), summing to 14 s.", "Together these used 72 vCPU-minutes."]}}